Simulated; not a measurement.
{"formula": "Hf0.367Zr0.633S3", "space_group": "P2_1/m", "property": "random alloy", "of": {"alloy": "Hf1-xZrxS3", "x": 0.633}, "method": {"name": "r²SCAN+rVV10 on a special quasirandom cell of 120 atoms, at 0 K and without the entropy of mixing; the gap is HSE06's without spin–orbit coupling, self-consistent on one k-point, plus what a dense mesh adds in the end members, and with degenerate band edges averaged", "program": "The DFT code, and icet 4.0 for the arrangement", "known_error": "In our tests on 150 semiconductors to which it gave 1 to 4 eV, HSE06 missed the measured gap by 0.3 eV on average, and was up to about 1 eV too narrow in ionic ones; in 15 alloys, mostly of tetrahedral semiconductors, its bowing was 0.2 eV off on average."}, "notes": ["The distances are means over each shared site's 8 nearest atoms.", "Coordinates of k are in the reciprocal axes of the conventional cell."], "structure": {"cell": {"a": 5.133, "b": 3.622, "c": 9.013, "beta": 97.38}, "sites": [[{"Hf": 0.367, "Zr": 0.633}, "2e", 0.2153, 0.25, 0.3455], ["S", "2e", 0.028, 0.25, 0.8278], ["S", "2e", 0.625, 0.25, 0.8308], ["S", "2e", 0.7376, 0.25, 0.446]], "relaxed_in": "r²SCAN+rVV10", "starting_structure": "one between the relaxed HfS3 and ZrS3, both begun in the structure of HfS3, which is a calculated one from the Materials Project"}, "values": {"band_gap_eV": 1.96, "band_gap_with_spin_orbit_eV": 1.96, "gap_type": "indirect", "valence_top_at": "near k = (0.2, 0, −0.05)", "conduction_bottom_at": "zone-boundary point k = (0, 0, 0.5)", "least_direct_gap_eV": 2.04, "gaps_to_the_conduction_edge_at_other_points_eV": {"Γ": 2.01, "zone-boundary point k = (0.5, 0, 0)": 2.44}, "bowing_at_this_x_eV": 0.05, "end_members_gaps_in_this_structure_eV": {"HfS3": 1.97, "ZrS3": 1.98}, "mixing_energy_meV_per_atom": 0.1, "interaction_parameter_eV_per_shared_site": 0.002, "formation_energy_eV_per_atom": -1.422, "density_g_per_cm3": 4.38, "volume_Å3_per_atom": 20.77, "volume_above_vegards_law_percent": 0.2, "mean_nearest_neighbour_distances_Å": {"Hf–S": 2.62, "Zr–S": 2.64}}, "ground_state": {"method": "r²SCAN+rVV10", "program": "dft", "energy_above_hull_meV_per_atom": 0}, "notes_on_the_results": {"notes": ["The structure is the supercell's average, in HfS3's symmetry, and the atoms lie up to 0.04 Å from its sites. A learned potential took the relaxation's first steps, and DFT finished it.", "The formation energy is relative to ω-Zr (lower in r²SCAN+rVV10 than its usual form), hcp Hf and orthorhombic S₈."]}, "run_times": {"this_property": ["r²SCAN+rVV10 single point, 2 runs (8 atoms): 5 s (40 k-points) and 16 s (60 k-points, spin-polarised) on 4 vCPUs.", "r²SCAN+rVV10 relaxation, 2 runs (8 atoms): 10 s (60 k-points, 7 steps) and 31 s (252 k-points, 4 steps) on 4 vCPUs (Intel Xeon).", "r²SCAN+rVV10 single point with band energies (8 atoms, 60 k-points, bands at 126 k-points): 14 s on 16 vCPUs (Intel Xeon).", "r²SCAN+rVV10 single point with band energies, 2 runs (8 atoms, 60 k-points): 8 s (bands at 32 k-points) and 17 s (bands at 11 k-points) on 4 vCPUs.", "r²SCAN+rVV10+SOC single point with band energies (8 atoms, 40 k-points, bands at 12 k-points): 23 s on 4 vCPUs (Intel Xeon Platinum 8488C).", "The learned potential PET-MAD, first guess at the structure, which DFT may not use (8 atoms): 11 s on 4 vCPUs (AMD EPYC).", "r²SCAN+rVV10 single point, 3 runs (8 atoms): from 5 s (120 k-points) to 7 s (60 k-points, spin-polarised) on 4 vCPUs (AMD EPYC), summing to 18 s.", "r²SCAN+rVV10 relaxation (8 atoms, 60 k-points, 8 steps): 9 s on 4 vCPUs (AMD EPYC).", "r²SCAN+rVV10 relaxation, 2 runs: 6 s (8 atoms, 210 k-points, 3 steps) and 3.5 min (120 atoms, 2×2×2 k-mesh, 6 steps) on 16 vCPUs.", "r²SCAN+rVV10 single point with band energies, 2 runs: 3 s (8 atoms, 60 k-points, bands at 125 k-points) and 23 s (120 atoms, 1 k-point, bands at 4 k-points) on 16 vCPUs (AMD EPYC).", "r²SCAN+rVV10 single point with band energies, 4 runs (8 atoms): from 3 s (60 k-points, bands at 10 k-points) to 4 s (60 k-points, bands at 38 k-points) on 4 vCPUs (AMD EPYC), summing to 13 s.", "The learned potential PET-MAD, relaxations of the shaken end members, with the choice of their supercell (120 atoms): 53 s on 4 vCPUs (AMD EPYC).", "HSE06 single point with band energies, 4 runs (8 atoms, bands at 5 k-points): from 10 s to 30 s (both of those: 15 k-points) on 16 vCPUs, summing to 77 s.", "icet and the learned potential PET-MAD, search for a special quasirandom structure, and its relaxation to start DFT from (120 atoms): 40 s on 4 vCPUs (AMD EPYC).", "r²SCAN+rVV10+SOC single point with band energies, 2 runs (8 atoms, 15 k-points, bands at 5 k-points): 5 to 7 s each on 4 vCPUs (AMD EPYC).", "HSE06 single point with unfolded bands (120 atoms, 1 k-point, bands at 4 k-points): 26 min on 32 vCPUs (AMD EPYC).", "Together these used 16 vCPU-hours.", "Of these, the runs added for a random alloy's supercell (methods run: r²SCAN+rVV10, a learned potential, HSE06, r²SCAN+rVV10+SOC) used 16 vCPU-hours.", "A calculation may also rest on runs that weren't added for it.", "Its runs, timed or not, include those on its pure end members."]}}